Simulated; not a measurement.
{"formula": "Ba2Sr5Sb3O2", "space_group": "I4/mmm", "property": "plasma frequency and Fermi velocity", "method": {"name": "r²SCAN+rVV10", "program": "The DFT code and BoltzTraP2 26.3.1", "known_error": "In our tests on 28 metals, its plasma frequencies missed the measured ones by 13% in the median and were mostly too high, most of all in the magnets Fe and FeSn, at 1.7 and 2.6 times the measured."}, "notes": ["BoltzTraP2 interpolated the bands from 157 irreducible k-points. The sums over the Fermi surface are at 300 K, without spin–orbit coupling. The plasma frequency is Drude's, unscreened. All electrons are taken to have one mean free path λ, which isn't calculated. Correlations that make electrons heavier are left out.", "These are the figures of the magnetic order that is given, and can change much with that order."], "caution": "The crystal's structure or ground state is in some doubt; see the notes after the results.", "values": {"plasma_frequency_eV": 1.57, "rms_fermi_velocity_1e5_m_per_s": 2.53, "resistivity_times_mean_free_path_1e-16_ohm_m2": 61.8, "lowest_plasma_frequency_eV": 0.71, "highest_plasma_frequency_eV": 1.86, "resistivity_times_mean_free_path_along_best_axis_1e-16_ohm_m2": 44.8, "resistivity_times_mean_free_path_along_worst_axis_1e-16_ohm_m2": 260, "spin_polarisation_of_current_percent": 27}, "structure": {"cell": {"a": 5.034, "c": 28.568}, "sites": [["Ba", "4e", 0, 0, 0.2032], ["Sr", "2a", 0, 0, 0], ["Sr", "8g", 0, 0.5, 0.094], ["Sb", "2b", 0, 0, 0.5], ["Sb", "4e", 0, 0, 0.3272], ["O", "4e", 0, 0, 0.0862]], "relaxed_in": "r²SCAN+rVV10", "starting_structure": "a calculated one from the Alexandria database"}, "ground_state": {"method": "r²SCAN+rVV10", "program": "dft", "energy_above_hull_meV_per_atom": 32, "magnetic_order": "ferromagnetic", "kind_of_order_is_decided_in_this_method": false}, "notes_on_the_results": {"notes": ["The plasma frequency is 1.86 eV in the ab plane and 0.71 along c, with a root mean square of 1.57.", "The resistivity times λ is 44.8 × 10⁻¹⁶ Ω m² in the ab plane and 260 along c, with a harmonic mean of 61.8.", "The mean plasma frequency is 1.25 eV for the majority spin and 0.95 eV for the minority spin, which add in squares. In these sums the two spins have 0.37 and 0.07 states per eV and atom, with root-mean-square velocities of 2.21 and 3.78 × 10⁵ m/s. With one relaxation time, the current's spin polarisation is 27%, in favour of the majority spin.", "The remaining notes are on the crystal's structure and ground state.", "The magnetic order is undecided, since no order with opposed spins was tried. DFT often gives a metal weak moments that the real one lacks, so this one's may not be real."]}, "run_times": {"this_property": ["r²SCAN+rVV10 single point with band energies, 5 runs (12 atoms, 256 k-points, spin-polarised): from 21 s (bands at 30 k-points) to 98 s (bands at 320 k-points) on 16 vCPUs (AMD EPYC), summing to 4.3 min.", "BoltzTraP2, band interpolation and Boltzmann transport, 3 runs (12 atoms): from 3 s (8 bands, 30 irreducible k-points) to 4 s (9 bands, 157 irreducible k-points) on 4 vCPUs (AMD EPYC), summing to 10 s.", "Together these used 69 vCPU-minutes."]}}